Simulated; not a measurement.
{"material": "Al0.67Sc0.33N with In on 2.08% of the cation sites, stress-free", "series": ["Wurtzites with 1 In on cation sites, in a cell of 48 formula units, stress-free: the host changes", "Al0.67Sc0.33N with 1 X on cation sites, in a cell of 48 formula units, stress-free: the element X changes", "Al0.67Sc0.33N with n In on cation sites, in a cell of 48 formula units, stress-free: the number n changes"], "method": "Plane-wave PAW DFT in our DFT code, with static nuclei, in a neutral periodic cell of 48 formula units, Al31Sc16InN48. Structures were searched with the learned potential PET-MAD, which also proposed the steps, and relaxed on r²SCAN+rVV10's forces at the k-point (¼, ¼, ¼). Values in r²SCAN, PBEsol and LDA are each relaxed again in that functional, on its own lattice, and HSE06's are single points on the r²SCAN+rVV10 structures. Energies, gaps and charges are taken on four k-points that include Γ, after a search for lower electronic states, which also tries spin in the main method, and in the others if the gap is narrow. A gap is between the last filled and the first empty level there, a defect's included. The smooth cutoff is centred at 570 eV, or 510 eV in HSE06. The cell's size and c/a are free, and it keeps its hexagonal shape. The cations are in one fixed quasi-random arrangement. Coordinations are Hoppe's effective ones, with their weighted bond lengths. The dopants' and vacancies' sites aren't searched again in the reversed state, so it can differ in energy. Uniform reversal is a climbing elastic band on which the columns of atoms along c are held in step. The atoms are otherwise free. A barrier is its top over the starting state. That top wasn't tested for a second unstable direction, so a lower way may lie beside it. The polarisation is half the charge that a reversal moves along c, by Berry phases. Those phases, and the images' and the reversed state's energies, are at (¼, ¼, ¼). The steepest slope is the field along c at which the band's own path would run downhill throughout. Nothing is relaxed in a field, so it only estimates the intrinsic coercive field. Real films switch by nuclei and moving walls, at lower fields. The free path holds no atoms, and its barrier depends on the cell's size. It was searched with PET-MAD, on which its way between the saddles rests. The other methods have only the saddle that is highest in the main one.", "known_errors": ["The checks against measurements give mean differences, for r²SCAN+rVV10 unless another method is named. Our marks were set beforehand. A value's is in brackets, and changes between compositions or stresses have to be within 50% of their size, with 80% going the right way.", "The polarisation, against the remanent one of AlScN, AlBN, AlYN, AlGdN, GaScN and ZnMgO films: 7% off on 15 values (mark 10%); the changes are 37% off; 6 of 6 go the right way. This met our marks.", "The steepest slope of a uniform reversal's energy against its polarisation, in stress-free cells, against alloy films' coercive fields: 4.0 times as large on 9 values (mark 50%). This missed our marks. In clamped AlScN it's 6 times. Films switch by nuclei and moving walls.", "That slope's relative changes, against those of coercive fields: the changes are 39% off; 12 of 14 go the right way. This met our marks.", "Barriers have no measured values. Other dopants weren't checked, nor the effects of vacancies.", "VASP's r²SCAN+rVV10 differs by 1% on 6 barriers (of 228 meV per formula unit on average).", "In undoped crystals, on 24 barriers (of 409 meV per formula unit on average), the differences from the RPA are 3% for r²SCAN+rVV10, 4% for r²SCAN, 8% for PBEsol, 4% for LDA and 2% for HSE06.", "The free path is searched twice, the second time harder, and the lower sound one is kept. ", "Our DFT code warns that the Berry phases' mesh is coarse, but 2×2×4 k-points changed 7 polarisations by 0.2% at most.", "Another quasi-random arrangement of the dopants changed 12 uniform barriers by 4% on average, and 19 meV per formula unit at most."], "starting_state": {"r²SCAN+rVV10": {"a_A": 3.269, "c_A": 5.014, "c_over_a": 1.534, "mean_u": 0.3944, "least_and_most_buckling_of_a_column_A": [0.35, 0.63], "volume_per_cation_site_A3": 23.21, "by_element": {"Al": {"coordination": 4.0, "bond_A": 1.909, "bader_charge_e": 2.49}, "Sc": {"coordination": 4.0, "bond_A": 2.074, "bader_charge_e": 1.88}, "In": {"coordination": 4.0, "bond_A": 2.121, "bader_charge_e": 1.5}, "N": {"coordination": 3.8, "bond_A": 1.951, "bader_charge_e": -2.27}}}, "gap_eV": {"r²SCAN+rVV10": 3.78, "HSE06": 4.65}}, "uniform_reversal": {"by the layered hexagonal structure": {"motion": "Each buckled layer flattens, and buckles the other way.", "barrier_meV_per_formula_unit": {"r²SCAN+rVV10": 85.8, "r²SCAN": 95.1, "PBEsol": 58.2, "LDA": 51.9, "HSE06": 85.3}, "polarisation_uC_per_cm2": {"r²SCAN+rVV10": 110.7, "r²SCAN": 111.5, "PBEsol": 109.1, "LDA": 109.4}, "steepest_slope_as_a_field_there_and_back_MV_per_cm": {"r²SCAN+rVV10": [12.7, 12.5], "r²SCAN": [13.7, 13.7], "PBEsol": [9.2, 9.1], "LDA": [8.6, 8.5]}, "reversed_state's_energy_meV_per_formula_unit": {"r²SCAN+rVV10": 5.4, "r²SCAN": 5.2, "PBEsol": 5.2, "LDA": 5.7}, "r²SCAN+rVV10": {"anions'_mean_travel_against_the_cations_A": 1.063, "effective_charge_of_an_anion_over_that_travel_e": -3.02, "images": {"charge_switched_uC_per_cm2": [0.0, 7.6, 17.5, 31.2, 49.9, 75.0, 115.9, 148.7, 173.3, 191.6, 204.6, 214.1, 221.5], "energy_meV_per_formula_unit": [0.0, 6.1, 22.6, 47.2, 72.3, 83.5, 78.1, 85.4, 74.3, 50.3, 27.3, 11.4, 5.4], "largest_force_left_eV_per_A": 0.04}}, "top": {"r²SCAN+rVV10": {"a_A": 3.407, "c_A": 4.416, "c_over_a": 1.296, "mean_u": 0.5336, "least_and_most_buckling_of_a_column_A": [-0.18, -0.1], "volume_per_cation_site_A3": 22.2, "by_element": {"Al": {"coordination": 4.2, "bond_A": 1.948, "bader_charge_e": 2.51}, "Sc": {"coordination": 4.6, "bond_A": 2.105, "bader_charge_e": 1.88}, "In": {"coordination": 4.5, "bond_A": 2.152, "bader_charge_e": 1.56}, "N": {"coordination": 4.2, "bond_A": 1.993, "bader_charge_e": -2.28}}}, "gap_eV": {"r²SCAN+rVV10": 2.12, "HSE06": 2.94}}}}, "lowest_free_path_found": {"search": "PET-MAD relaxed 10 paths, towards 1 reversed state. The one that was kept, by its r²SCAN+rVV10 top, began as the route by the layered hexagonal structure, taken by single columns. It has 18 high summits in PET-MAD, of which r²SCAN+rVV10 refined 1.", "barrier_meV_per_formula_unit": {"r²SCAN+rVV10": 68.8, "r²SCAN": 67.3, "HSE06": 66.3}, "r²SCAN+rVV10": {"barrier_eV_per_cell": 3.3, "barrier_over_the_lowest_uniform_one": 0.8, "columns_at_the_top": {"under a fifth of the way": 14, "on their way": 1, "over four fifths of the way": 9}}, "top": {"r²SCAN+rVV10": {"a_A": 3.299, "c_A": 4.956, "c_over_a": 1.502, "mean_u": 0.4719, "least_and_most_buckling_of_a_column_A": [-0.59, 0.6], "volume_per_cation_site_A3": 23.36, "by_element": {"Al": {"coordination": 3.9, "bond_A": 1.902, "bader_charge_e": 2.5}, "Sc": {"coordination": 4.0, "bond_A": 2.086, "bader_charge_e": 1.89}, "In": {"coordination": 4.0, "bond_A": 2.099, "bader_charge_e": 1.54}, "N": {"coordination": 3.7, "bond_A": 1.947, "bader_charge_e": -2.27}}}, "gap_eV": {"r²SCAN+rVV10": 3.11, "HSE06": 3.96}}}, "changes": {"from": "AlN with Sc on 33.3% of the cation sites, stress-free", "the barrier to uniform reversal by the layered hexagonal structure, in meV per formula unit": {"r²SCAN+rVV10": 4.0, "r²SCAN": 3.9, "PBEsol": 5.5, "LDA": 5.9, "HSE06": 5.0, "methods_agree_on_the_sign": "yes"}, "the barrier on the lowest free path found, in meV per formula unit": {"r²SCAN+rVV10": 8.8, "r²SCAN": 9.2, "PBEsol": 7.5, "HSE06": 9.4, "methods_agree_on_the_sign": "yes among these, but there is no value in LDA"}, "the polarisation that reverses by the layered hexagonal structure, in μC/cm²": {"r²SCAN+rVV10": 0.2, "r²SCAN": 0.2, "PBEsol": 0.7, "LDA": 0.8, "methods_agree_on_the_sign": "too close to tell"}}, "r²SCAN+rVV10_structure_at_the_top_by_the_layered_hexagonal_structure": {"cell_A": [[10.222, 0.0, 0.0], [0.0, 11.804, 0.0], [0.0, 0.0, 8.833]], "fractional_positions": {"Al": "0.9978 0.0114 0.9607; 0.1607 0.2491 0.9602; 0.9974 0.1628 0.2161; 0.9948 0.0075 0.4677; 0.1592 0.2452 0.4683; 0.9944 0.1687 0.7129; 0.1574 0.4127 0.7066; 0.1612 0.9294 0.2153; 0.9919 0.4953 0.4669; 0.9930 0.6667 0.7093; 0.1587 0.9237 0.7115; 0.3295 0.1662 0.2126; 0.5016 0.4141 0.2134; 0.5039 0.2484 0.4589; 0.3341 0.4956 0.9590; 0.5065 0.7439 0.9559; 0.5046 0.9171 0.2166; 0.5081 0.7529 0.4731; 0.5092 0.9151 0.7128; 0.8330 0.2483 0.9574; 0.6715 0.1626 0.2261; 0.6703 0.9987 0.4621; 0.8332 0.2451 0.4719; 0.6707 0.1625 0.7054; 0.8328 0.4141 0.7074; 0.6673 0.5010 0.9603; 0.8376 0.9263 0.2214; 0.6690 0.4971 0.4699; 0.8302 0.7558 0.4682; 0.6746 0.6682 0.7059; 0.8359 0.9223 0.7071", "Sc": "0.1684 0.4064 0.2218; 0.9974 0.4929 0.9608; 0.1641 0.7581 0.9635; 0.1597 0.7567 0.4678; 0.3340 0.9961 0.9675; 0.5065 0.2499 0.9790; 0.3378 0.0010 0.4665; 0.3317 0.1701 0.7194; 0.5091 0.4136 0.7213; 0.3410 0.6681 0.2164; 0.3358 0.4928 0.4726; 0.3357 0.6692 0.7175; 0.6716 0.0006 0.9701; 0.8247 0.4053 0.2225; 0.8290 0.7573 0.9620; 0.6650 0.6664 0.2258", "In": "0.9975 0.6707 0.2151", "N": "0.9987 0.0048 0.2363; 0.1623 0.2318 0.2373; 0.9963 0.1671 0.4872; 0.1518 0.4081 0.4830; 0.9966 0.0062 0.7296; 0.1505 0.2532 0.7301; 0.9967 0.1728 0.9791; 0.1760 0.4092 0.9785; 0.9959 0.4945 0.2395; 0.1729 0.7693 0.2295; 0.9844 0.6597 0.4910; 0.1534 0.9305 0.4838; 0.9963 0.4975 0.7218; 0.1537 0.7596 0.7258; 0.9967 0.6652 0.9650; 0.1518 0.9311 0.9825; 0.3373 0.0014 0.2289; 0.5007 0.2469 0.2332; 0.3338 0.1795 0.4792; 0.5142 0.4076 0.4832; 0.3357 0.9883 0.7283; 0.5151 0.2403 0.7342; 0.3218 0.1721 0.9845; 0.5027 0.4265 0.9819; 0.3437 0.4912 0.2329; 0.5032 0.7625 0.2424; 0.3432 0.6722 0.4822; 0.5157 0.9132 0.4854; 0.3216 0.4904 0.7301; 0.5173 0.7535 0.7265; 0.3438 0.6608 0.9746; 0.5044 0.9006 0.9833; 0.6669 0.0001 0.2373; 0.8353 0.2331 0.2433; 0.6660 0.1631 0.4764; 0.8301 0.4108 0.4858; 0.6715 0.0012 0.7260; 0.8300 0.2480 0.7240; 0.6812 0.1702 0.9934; 0.8192 0.4075 0.9764; 0.6552 0.4927 0.2407; 0.8283 0.7692 0.2428; 0.6697 0.6646 0.4841; 0.8353 0.9222 0.4815; 0.6820 0.5079 0.7277; 0.8322 0.7577 0.7204; 0.6606 0.6594 0.9795; 0.8479 0.9277 0.9864"}}, "notes_on_the_results": {"doubts": ["In LDA no saddle was found near the free path's top, so it has no value there."]}, "run_times": ["one route's r²SCAN+rVV10 relaxations and elastic bands in our DFT code, with starts and steps from PET-MAD (96 atoms): 721 s on 8 vCPUs (AMD EPYC).", "a search for paths with PET-MAD, and its r²SCAN+rVV10 saddles in our DFT code, 2 runs (96 atoms): 2,886 to 4,666 s each on 16 vCPUs (AMD EPYC).", "r²SCAN+rVV10 single points in our DFT code, with a search for lower electronic states and Bader charges (96 atoms): 532 s on 16 vCPUs (AMD EPYC).", "the phases, bands and saddle relaxed again in r²SCAN, in our DFT code, with steps from PET-MAD (96 atoms): 778 s on 8 vCPUs (AMD EPYC).", "r²SCAN single points in our DFT code, with a search for lower electronic states (96 atoms): 172 s on 16 vCPUs (AMD EPYC).", "the phases, bands and saddle relaxed again in PBEsol, in our DFT code, with steps from PET-MAD (96 atoms): 664 s on 8 vCPUs (AMD EPYC).", "PBEsol single points in our DFT code, with a search for lower electronic states (96 atoms): 32 s on 16 vCPUs (AMD EPYC).", "the phases, bands and saddle relaxed again in LDA, in our DFT code, with steps from PET-MAD (96 atoms): 666 s on 8 vCPUs (AMD EPYC).", "LDA single points in our DFT code, with a search for lower electronic states (96 atoms): 43 s on 16 vCPUs (Intel Xeon).", "HSE06 single points in our DFT code, with a search for lower electronic states (96 atoms): 34 s on one H200.", "r²SCAN+rVV10 single points in our DFT code, with a search for lower electronic states and Berry phases (96 atoms): 194 s on 16 vCPUs (AMD EPYC).", "r²SCAN single points in our DFT code, with a search for lower electronic states and Berry phases (96 atoms): 202 s on 16 vCPUs (AMD EPYC).", "PBEsol single points in our DFT code, with a search for lower electronic states and Berry phases (96 atoms): 84 s on 16 vCPUs (AMD EPYC).", "LDA single points in our DFT code, with a search for lower electronic states and Berry phases (96 atoms): 66 s on 16 vCPUs (AMD EPYC)."]}